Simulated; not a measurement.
{"material": "amorphous Ta₂O₅", "defect": "interstitial Ti", "method": "These results are calculated by density functional theory, in the hybrid HSE06 unless a key names another functional. The film is modelled by 6 periodic cells, with no surface, which were chosen from 8 for a low energy and a wide gap. First the learned potential PET-MAD-S 1.6 quenched them from the melt at about 70 K/ps, with springs to keep hot anions from pairing. r²SCAN then aged each by keeping whichever of over 100 local disturbances lowered it, and r²SCAN+rVV10 relaxed it to zero stress. Plain r²SCAN then relaxed its atoms once more. Each site is a random hollow of a cell. The film only relaxes about the defect, and isn't melted or annealed with it, so an impurity that was there during growth may be bonded otherwise. The search can move the defect by a bond or more, and to another place at each charge. Our plane-wave PAW DFT code relaxed each charge at fixed volume and spin, first in r²SCAN (500 eV) from distorted starts and from the neighbouring charges' structures, and then in HSE06 (450 eV) from the best of those, at Γ. Spin–orbit coupling and zero-point motion are left out. Charged cells have Kumagai and Oba's correction, and vertical levels that of Gake et al., both in our own code, with the film's dielectric constants from perturbation theory in r²SCAN, at Γ in one to three of its cells.", "known_error": "In our tests, mostly on vacancies, H and main-group guests in oxides and nitrides, a site's thermodynamic level in HSE06 moved by 0.05 eV in VASP at the same structures (root mean square), by 0.2 in a cell four times as large, and by 0.2 with 60% more starts, which moved a mean of six sites by 0.1. Most hardly moved, and a few by 1 eV or more. Those starts moved HSE06's vertical levels by 0.4 eV, and formation energies in both HSE06 and r²SCAN by 0.2, apart from two sites in Si₃N₄. Where we compared them, HSE06's gaps of such cells lay from about 1.5 eV under measured ones (SiO₂ and AlN) to about 1 over (Nb₂O₅), so whether a level near an edge is in a real film's gap isn't settled.", "check_against_measurements": "In HSE06, eleven vertical levels in amorphous oxides were 0.9 eV from measured absorption, photoemission and detrapping energies (root mean square), which misses our bar of 0.6, though an absorption also has the attraction that these leave out. The error in a change was 1.2 eV, against 2.1 for predicting none. HSE06's thermodynamic levels in two silicate glasses failed against redox potentials in melts: under 80% of pairs were in order, and changes were worse than predicting none. A melt compensates each charge and these cells don't, and the errors follow the defect's charge, by about 1 eV for each unit.", "definitions": "A level is the Fermi level at which two relaxed charges are equal in energy, whatever barrier lies between them. A vertical level keeps the atoms of its first charge, and has no attraction between electron and hole. Each method's edges are its own highest filled and lowest empty levels of the same cell with nothing added. They can be tail states, and they and the film's own traps can lie on the miscoordinated atoms that a fast quench leaves. U is the level at which a charge gains an electron less that at which it loses one. It is given only at sites where every carrier is on or beside the defect, and the spin on the Ti changes in both steps with no bond between anions made or broken, so its mean needn't be the difference of the mean levels. A carrier counts as spread if under about half of it lies in a sphere of 15 atoms' volume. So small a cell can't hold a shallow, hydrogen-like state. A state with no unpaired electron is spin-restricted. Each method has its own state of each charge, which is the lowest that it found, except that one with a spread carrier has to be 0.7 eV lower to count, and one with a carrier trapped elsewhere 0.5 eV. Charges that weren't tried can be lower, as the film itself can trap further carriers. A bond is any contact within 0.45 Å of the covalent radii's sum that no third atom bridges at over 80°. Formation energies have the Fermi level at the method's own valence edge, and exchange atoms with ω-Ti. They leave out what the glass itself gained, where undoing the defect shows a gain. If the Ti held all the change, its formal valence would be the charge. An atom's spin or share is that in its Voronoi cell.", "charges_tried": ["+4", "+3", "+2", "+1", "0"], "site": "5 of 6", "place_angstrom": [10.12, 5.36, 9.11], "the_host_cells_atoms_by_number_of_bonds_in_r2scan": {"O": {"2": 46, "3": 28, "4": 1}, "Ta": {"5": 4, "6": 22, "7": 4}}, "structure_before_relaxing_made_from_the_r2scan_host": {"lattice_angstrom": [[11.188, -0.169, 0.145], [-0.169, 11.082, -0.002], [0.145, -0.003, 11.201]], "positions_angstrom": {"O1": [6.1, 0.51, 3.44], "O2": [3.11, 2.19, 7.35], "O3": [4.38, 4.87, 0.02], "O4": [6.13, 5.09, 5.58], "O5": [0.82, 10.47, 2.0], "O6": [4.6, 9.61, 4.82], "O7": [9.09, 10.78, 1.97], "O8": [0.57, 0.98, 8.39], "O9": [0.73, 4.13, 7.54], "O10": [9.71, 7.68, 3.4], "O11": [3.5, 2.63, 1.59], "O12": [9.59, 8.35, 9.29], "O13": [4.01, 9.97, 1.25], "O14": [8.76, 10.92, 9.41], "O15": [4.6, 9.09, 10.07], "O16": [3.33, 5.51, 2.93], "O17": [3.1, 0.1, 9.02], "O18": [5.71, 1.5, 1.23], "O19": [4.59, 2.23, 10.13], "O20": [6.05, 4.83, 8.09], "O21": [6.39, 0.8, 9.21], "O22": [9.71, 0.14, 6.88], "O23": [9.81, 6.3, 5.38], "O24": [10.11, 3.0, 6.06], "O25": [3.86, 6.84, 5.2], "O26": [0.37, 4.98, 4.87], "O27": [10.15, 3.55, 3.37], "O28": [6.95, 10.17, 12.5], "O29": [2.79, 3.98, 9.33], "O30": [-0.03, 6.55, 7.56], "O31": [8.14, 2.35, 8.05], "O32": [9.14, 8.61, 0.85], "O33": [0.93, 9.66, 8.52], "O34": [7.57, 3.11, 5.21], "O35": [7.09, 9.66, 7.77], "O36": [0.01, 6.6, 10.35], "O37": [0.49, 1.55, 3.14], "O38": [0.89, 6.17, 2.88], "O39": [8.79, 1.08, 3.94], "O40": [1.52, 7.44, 5.15], "O41": [5.89, 5.18, 2.36], "O42": [2.36, 9.25, 3.44], "O43": [8.45, 7.59, 7.0], "O44": [1.82, 1.86, 10.88], "O45": [2.09, 7.64, 9.39], "O46": [1.74, 10.23, 5.74], "O47": [2.69, 7.3, 1.06], "O48": [7.92, 6.28, 9.79], "O49": [4.79, 10.83, 7.16], "O50": [7.19, 0.45, 6.14], "O51": [6.9, 3.79, 10.48], "O52": [0.43, 8.21, 1.3], "O53": [1.65, 4.66, 0.56], "O54": [2.71, 4.32, 5.5], "O55": [5.72, 6.98, 11.16], "O56": [10.16, 5.57, 1.59], "O57": [7.99, 1.14, 0.3], "O58": [3.09, 0.8, 3.71], "O59": [7.5, 2.82, 2.52], "O60": [0.53, 1.07, 5.44], "O61": [8.24, 5.35, 3.58], "O62": [7.25, 9.03, 10.39], "O63": [5.06, 3.07, 3.88], "O64": [3.33, 8.65, 7.23], "O65": [7.87, 9.23, 5.02], "O66": [10.68, -0.37, -0.19], "O67": [5.18, 7.85, 2.11], "O68": [5.91, 7.12, 8.54], "O69": [3.61, 5.64, 7.52], "O70": [5.64, 2.48, 7.24], "O71": [10.62, 9.77, 4.23], "O72": [2.04, 9.85, 10.88], "O73": [10.64, 8.9, 6.71], "O74": [8.71, 4.79, 7.34], "O75": [5.92, 7.94, 6.22], "Ta76": [8.67, 10.23, 11.2], "Ta77": [4.54, 1.67, 2.87], "Ta78": [6.48, 2.0, 10.72], "Ta79": [6.83, 4.14, 3.71], "Ta80": [2.9, 3.38, -0.1], "Ta81": [3.0, 8.69, 5.35], "Ta82": [2.57, 3.99, 7.44], "Ta83": [1.21, 0.3, 10.06], "Ta84": [7.77, 7.99, 8.67], "Ta85": [10.18, 5.46, 3.55], "Ta86": [0.65, 6.26, 0.85], "Ta87": [8.11, 0.46, 7.83], "Ta88": [3.06, 9.19, 9.05], "Ta89": [5.53, 8.94, 0.55], "Ta90": [11.35, 10.69, 7.07], "Ta91": [5.21, 6.3, 6.72], "Ta92": [6.24, 5.57, 9.9], "Ta93": [4.51, 6.12, 1.58], "Ta94": [7.18, 3.6, 6.96], "Ta95": [10.26, 9.18, 2.29], "Ta96": [4.57, 1.22, 8.19], "Ta97": [10.3, 2.02, 4.45], "Ta98": [7.61, 0.88, 2.38], "Ta99": [10.47, 4.8, 6.7], "Ta100": [0.14, 7.77, 8.89], "Ta101": [9.44, 8.26, 5.37], "Ta102": [1.36, 0.01, 3.9], "Ta103": [2.2, 5.79, 4.43], "Ta104": [6.16, 9.85, 5.91], "Ta105": [2.3, 9.15, 1.49], "Ti106": [10.12, 5.36, 9.11]}}, "gap_in_hse06_ev": 4.89, "gap_in_r2scan_ev": 3.77, "levels": [{"charges": "+4/+3", "above_valence_edge_in_hse06_ev": 2.87, "below_conduction_edge_in_hse06_ev": 2.02, "above_valence_edge_in_r2scan_ev": 2.41}, {"charges": "+3/+2", "above_valence_edge_in_hse06_ev": 3.8, "below_conduction_edge_in_hse06_ev": 1.08, "above_valence_edge_in_r2scan_ev": 2.74}, {"charges": "+2/+1", "above_valence_edge_in_hse06_ev": 3.77, "below_conduction_edge_in_hse06_ev": 1.12, "above_valence_edge_in_r2scan_ev": 3.12}, {"charges": "+1/0", "above_valence_edge_in_hse06_ev": 4.71, "below_conduction_edge_in_hse06_ev": 0.18, "above_valence_edge_in_r2scan_ev": 3.68}, {"charges": "+3/+1", "above_valence_edge_in_hse06_ev": 3.79, "below_conduction_edge_in_hse06_ev": 1.1, "above_valence_edge_in_r2scan_ev": 2.93}], "vertical_levels": [{"from_charge": "+4", "to_charge": "+3", "above_valence_edge_in_hse06_ev": 4.01, "below_conduction_edge_in_hse06_ev": 0.88}, {"from_charge": "+3", "to_charge": "+4", "above_valence_edge_in_hse06_ev": 1.14, "below_conduction_edge_in_hse06_ev": 3.75}, {"from_charge": "+2", "to_charge": "+3", "above_valence_edge_in_hse06_ev": 1.79, "below_conduction_edge_in_hse06_ev": 3.1}, {"from_charge": "+1", "to_charge": "+2", "above_valence_edge_in_hse06_ev": 2.89, "below_conduction_edge_in_hse06_ev": 2.0}, {"from_charge": "0", "to_charge": "+1", "above_valence_edge_in_hse06_ev": 3.54, "below_conduction_edge_in_hse06_ev": 1.35}], "u_by_charge_in_hse06_ev": {"+3": 0.93, "+2": -0.03, "+1": 0.94}, "states_in_hse06": [{"charge": "+4", "unpaired_electrons": 0, "lowest_of_the_charges_tried_at_fermi_levels": "below 2.87 eV", "formation_energy_in_r2scan_ev": -12.01, "correction_included_in_hse06_ev": 1.84, "bonds_of_the_added_Ti": "O at 1.73, O at 1.85, O at 1.91, O at 1.93 Å", "other_minima": [{"uncorrected_energy_over_this_in_hse06_ev": 0.16, "unpaired_electrons": 0}], "unpaired_electrons_tried_in_either_method": [0], "starts": {"HSE06": 2, "r²SCAN": 9}, "largest_force_ev_per_angstrom": 0.018, "relaxed_positions_of_atoms_that_moved_over_0.15_angstrom": {"O2": [3.27, 2.15, 7.25], "O3": [4.28, 4.78, -0.23], "O4": [5.95, 5.35, 4.94], "O9": [0.96, 3.87, 7.27], "O12": [9.64, 7.55, 9.31], "O14": [8.69, 10.06, 9.25], "O16": [3.42, 5.64, 2.99], "O20": [6.92, 4.95, 7.45], "O22": [9.71, -0.1, 6.97], "O24": [9.68, 3.25, 6.2], "O25": [3.79, 6.95, 5.48], "O26": [0.55, 4.95, 4.93], "O27": [10.12, 3.62, 3.5], "O29": [2.53, 3.92, 9.33], "O30": [0.58, 6.5, 7.35], "O31": [8.33, 2.1, 8.24], "O34": [7.39, 3.2, 5.1], "O35": [6.86, 9.56, 7.7], "O36": [0.12, 6.44, 10.23], "O37": [0.32, 1.59, 3.17], "O40": [1.57, 7.56, 4.89], "O41": [5.86, 4.97, 2.0], "O42": [2.36, 9.45, 3.44], "O48": [7.69, 6.2, 9.82], "O49": [4.85, 10.9, 6.97], "O50": [7.32, 0.45, 6.24], "O51": [6.72, 3.8, 10.13], "O54": [3.01, 4.63, 5.74], "O55": [5.42, 6.87, 10.89], "O57": [7.96, 1.04, 0.14], "O58": [3.0, 0.95, 3.69], "O60": [0.39, 1.14, 5.49], "O61": [8.25, 5.4, 3.38], "O62": [7.23, 8.74, 10.52], "O64": [3.23, 8.83, 7.26], "O66": [10.51, -0.25, -0.29], "O67": [5.3, 7.63, 1.96], "O68": [6.0, 7.09, 8.34], "O69": [4.45, 5.18, 8.03], "O70": [5.78, 2.53, 7.4], "O73": [10.84, 8.73, 6.87], "O74": [9.73, 4.89, 8.55], "O75": [6.11, 7.88, 5.97], "Ta76": [8.58, 10.1, 11.24], "Ta79": [6.82, 4.21, 3.52], "Ta82": [2.86, 3.91, 7.5], "Ta87": [8.11, 0.24, 7.93], "Ta91": [5.42, 6.26, 6.41], "Ta92": [5.79, 5.48, 9.57], "Ta93": [4.46, 5.99, 1.41], "Ta94": [7.42, 3.24, 6.94], "Ta99": [10.77, 4.73, 6.78], "Ta100": [0.35, 7.77, 8.61], "Ti106": [9.48, 5.78, 10.01]}}, {"charge": "+3", "unpaired_electrons": 1, "carriers": "on or beside the defect", "lowest_of_the_charges_tried_at_fermi_levels": "above 2.87 eV and below 3.79 eV", "formation_energy_in_r2scan_ev": -9.6, "correction_included_in_hse06_ev": 1.26, "bonds_of_the_added_Ti": "O at 1.89, O at 1.96, O at 1.98, O at 2.05 Å", "atoms_with_most_spin": [{"atom": "Ti106", "spin": 0.92}], "unpaired_electrons_tried_in_either_method": [1], "starts": {"HSE06": 2, "r²SCAN": 13}, "largest_force_ev_per_angstrom": 0.043, "relaxed_positions_of_atoms_that_moved_over_0.15_angstrom": {"O2": [3.39, 2.26, 7.25], "O3": [4.29, 4.78, -0.18], "O4": [5.89, 5.37, 5.0], "O9": [0.92, 3.89, 7.34], "O12": [9.62, 7.61, 9.32], "O14": [8.66, 10.07, 9.25], "O16": [3.42, 5.65, 3.0], "O20": [6.7, 5.04, 7.57], "O21": [6.41, 0.64, 9.27], "O22": [9.72, -0.15, 6.99], "O24": [9.8, 3.11, 6.11], "O25": [3.76, 6.97, 5.46], "O29": [2.52, 3.88, 9.38], "O30": [0.44, 6.43, 7.41], "O31": [8.43, 2.06, 8.33], "O34": [7.43, 3.38, 5.34], "O35": [6.84, 9.58, 7.68], "O36": [0.06, 6.31, 10.2], "O40": [1.53, 7.55, 4.95], "O41": [5.87, 4.98, 2.1], "O48": [7.64, 6.24, 9.73], "O49": [4.87, 10.98, 6.93], "O50": [7.37, 0.43, 6.2], "O51": [6.75, 3.83, 10.12], "O54": [2.92, 4.66, 5.75], "O55": [5.43, 6.87, 10.92], "O62": [7.2, 8.76, 10.53], "O64": [3.24, 8.83, 7.27], "O66": [10.5, -0.22, -0.3], "O67": [5.3, 7.65, 1.99], "O68": [5.92, 7.19, 8.37], "O69": [4.31, 5.29, 8.06], "O70": [5.98, 2.54, 7.56], "O73": [10.85, 8.7, 6.89], "O74": [9.29, 4.68, 8.1], "O75": [6.1, 7.9, 5.97], "Ta76": [8.56, 10.11, 11.24], "Ta82": [2.81, 3.97, 7.53], "Ta87": [8.1, 0.25, 7.91], "Ta91": [5.36, 6.31, 6.46], "Ta92": [5.77, 5.52, 9.55], "Ta93": [4.5, 5.99, 1.46], "Ta94": [7.59, 3.43, 7.17], "Ta99": [10.72, 4.69, 6.74], "Ta100": [0.26, 7.78, 8.6], "Ti106": [9.43, 5.63, 9.83]}}, {"charge": "+2", "unpaired_electrons": 0, "carriers": "on or beside the defect", "formation_energy_in_r2scan_ev": -6.86, "correction_included_in_hse06_ev": 0.71, "bonds_of_the_added_Ti": "O at 1.88, O at 1.91, O at 1.92, O at 1.94 Å", "other_minima": [{"uncorrected_energy_over_this_in_hse06_ev": 0.1, "unpaired_electrons": 2}], "unpaired_electrons_tried_in_either_method": [0, 2], "starts": {"HSE06": 2, "r²SCAN": 22}, "largest_force_ev_per_angstrom": 0.048, "relaxed_positions_of_atoms_that_moved_over_0.15_angstrom": {"O2": [3.38, 2.31, 7.29], "O3": [4.28, 4.77, -0.16], "O4": [5.88, 5.38, 4.99], "O5": [0.67, 10.49, 2.04], "O9": [0.86, 3.85, 7.37], "O12": [9.66, 7.67, 9.29], "O14": [8.62, 10.08, 9.28], "O16": [3.42, 5.63, 3.01], "O20": [6.71, 5.02, 7.52], "O21": [6.41, 0.65, 9.27], "O22": [9.69, -0.37, 6.97], "O24": [9.78, 3.25, 6.07], "O25": [3.73, 6.96, 5.51], "O29": [2.51, 3.94, 9.39], "O30": [0.99, 6.4, 7.16], "O31": [8.48, 2.01, 8.25], "O34": [7.39, 3.33, 5.3], "O35": [6.8, 9.57, 7.69], "O36": [0.09, 6.24, 10.17], "O40": [1.57, 7.6, 4.8], "O41": [5.89, 5.02, 2.09], "O42": [2.35, 9.47, 3.41], "O43": [8.51, 7.74, 7.03], "O48": [7.69, 6.25, 9.65], "O49": [4.87, 11.02, 6.89], "O50": [7.38, 0.4, 6.18], "O51": [6.74, 3.82, 10.12], "O54": [2.95, 4.62, 5.73], "O55": [5.45, 6.86, 10.92], "O60": [0.35, 1.08, 5.49], "O62": [7.2, 8.75, 10.55], "O64": [3.25, 8.85, 7.25], "O66": [10.48, -0.22, -0.29], "O67": [5.26, 7.66, 1.98], "O68": [5.92, 7.18, 8.36], "O69": [4.32, 5.29, 8.07], "O70": [6.02, 2.52, 7.56], "O73": [10.93, 8.58, 6.84], "O74": [9.24, 4.56, 8.1], "O75": [6.08, 7.89, 5.97], "Ta76": [8.54, 10.12, 11.26], "Ta82": [2.75, 4.01, 7.53], "Ta83": [1.06, 0.28, 10.04], "Ta87": [8.09, 0.22, 7.89], "Ta91": [5.35, 6.3, 6.47], "Ta92": [5.8, 5.53, 9.54], "Ta93": [4.48, 5.99, 1.45], "Ta94": [7.64, 3.41, 7.12], "Ta99": [10.76, 4.87, 6.86], "Ta100": [0.35, 7.59, 8.43], "Ti106": [9.56, 5.77, 9.51]}}, {"charge": "+1", "unpaired_electrons": 1, "carriers": "on or beside the defect", "lowest_of_the_charges_tried_at_fermi_levels": "above 3.79 eV and below 4.71 eV", "formation_energy_in_r2scan_ev": -3.74, "correction_included_in_hse06_ev": 0.29, "bonds_of_the_added_Ti": "O at 1.91, O at 1.95, O at 2.00, O at 2.07 Å", "atoms_with_most_spin": [{"atom": "Ti106", "spin": 0.89}], "unpaired_electrons_tried_in_either_method": [1, 3], "starts": {"HSE06": 1, "r²SCAN": 17}, "largest_force_ev_per_angstrom": 0.027, "relaxed_positions_of_atoms_that_moved_over_0.15_angstrom": {"O2": [3.36, 2.34, 7.31], "O3": [4.27, 4.76, -0.14], "O4": [5.88, 5.39, 4.98], "O5": [0.67, 10.5, 2.05], "O9": [0.83, 3.81, 7.37], "O12": [9.65, 7.7, 9.28], "O14": [8.62, 10.09, 9.3], "O16": [3.42, 5.63, 3.01], "O20": [6.7, 5.01, 7.52], "O21": [6.4, 0.63, 9.28], "O22": [9.67, -0.41, 6.98], "O24": [9.76, 3.23, 6.07], "O25": [3.73, 6.96, 5.51], "O29": [2.5, 3.96, 9.4], "O30": [1.06, 6.35, 7.19], "O31": [8.46, 1.99, 8.26], "O34": [7.37, 3.33, 5.3], "O35": [6.81, 9.55, 7.7], "O36": [0.14, 6.34, 10.2], "O40": [1.56, 7.61, 4.81], "O41": [5.89, 5.04, 2.09], "O42": [2.36, 9.47, 3.42], "O48": [7.63, 6.26, 9.72], "O49": [4.87, 11.02, 6.9], "O50": [7.38, 0.4, 6.18], "O51": [6.72, 3.82, 10.12], "O54": [2.96, 4.61, 5.72], "O55": [5.39, 6.88, 10.91], "O60": [0.33, 1.06, 5.5], "O62": [7.19, 8.74, 10.55], "O64": [3.28, 8.87, 7.23], "O66": [10.48, -0.24, -0.27], "O67": [5.26, 7.67, 1.98], "O68": [5.92, 7.17, 8.35], "O69": [4.3, 5.3, 8.08], "O70": [6.01, 2.51, 7.57], "O73": [10.93, 8.55, 6.83], "O74": [9.19, 4.5, 8.06], "O75": [6.07, 7.88, 5.97], "Ta76": [8.54, 10.12, 11.27], "Ta82": [2.71, 4.03, 7.53], "Ta83": [1.06, 0.26, 10.03], "Ta87": [8.08, 0.2, 7.9], "Ta91": [5.35, 6.29, 6.49], "Ta92": [5.77, 5.53, 9.54], "Ta93": [4.48, 6.0, 1.46], "Ta94": [7.65, 3.4, 7.12], "Ta99": [10.74, 4.88, 6.89], "Ta100": [0.36, 7.52, 8.47], "Ti106": [9.49, 5.71, 9.51]}}, {"charge": "0", "unpaired_electrons": 0, "carriers": "on or beside the defect", "lowest_of_the_charges_tried_at_fermi_levels": "above 4.71 eV", "formation_energy_in_r2scan_ev": -0.05, "bonds_of_the_added_Ti": "O at 1.90, O at 1.98, O at 2.00, O at 2.01 Å", "other_minima": [{"uncorrected_energy_over_this_in_hse06_ev": -0.37, "unpaired_electrons": 2, "carriers": "some trapped elsewhere in the film"}, {"uncorrected_energy_over_this_in_hse06_ev": 0.6, "unpaired_electrons": 4, "carriers": "some trapped elsewhere in the film"}], "unpaired_electrons_tried_in_either_method": [0, 2, 4], "starts": {"HSE06": 3, "r²SCAN": 27}, "largest_force_ev_per_angstrom": 0.022, "relaxed_positions_of_atoms_that_moved_over_0.15_angstrom": {"O2": [3.38, 2.46, 7.37], "O3": [4.3, 4.77, -0.14], "O4": [5.89, 5.39, 4.98], "O5": [0.68, 10.5, 2.05], "O9": [0.79, 3.63, 7.31], "O12": [9.65, 7.74, 9.22], "O14": [8.62, 10.12, 9.31], "O16": [3.44, 5.65, 3.01], "O17": [3.17, 0.15, 8.89], "O20": [6.76, 5.04, 7.49], "O21": [6.4, 0.65, 9.26], "O22": [9.67, -0.5, 6.97], "O23": [9.9, 6.26, 5.49], "O24": [9.71, 3.24, 6.05], "O25": [3.76, 6.95, 5.51], "O26": [0.53, 4.94, 4.9], "O29": [2.46, 4.04, 9.42], "O30": [1.28, 6.03, 7.36], "O31": [8.51, 1.98, 8.25], "O34": [7.34, 3.31, 5.3], "O35": [6.8, 9.57, 7.69], "O36": [0.16, 6.28, 10.26], "O40": [1.58, 7.58, 4.9], "O41": [5.92, 5.05, 2.09], "O42": [2.34, 9.44, 3.43], "O43": [8.47, 7.74, 6.97], "O45": [2.19, 7.57, 9.3], "O48": [7.67, 6.28, 9.7], "O49": [4.87, 11.1, 6.82], "O50": [7.41, 0.41, 6.17], "O51": [6.74, 3.83, 10.11], "O53": [1.73, 4.64, 0.72], "O54": [3.0, 4.58, 5.7], "O55": [5.42, 6.88, 10.9], "O60": [0.3, 1.03, 5.51], "O62": [7.21, 8.75, 10.55], "O64": [3.33, 8.9, 7.22], "O66": [10.5, -0.23, -0.27], "O67": [5.27, 7.68, 1.96], "O68": [5.95, 7.18, 8.34], "O69": [4.35, 5.33, 8.1], "O70": [6.06, 2.54, 7.59], "O73": [10.98, 8.5, 6.82], "O74": [9.26, 4.5, 8.11], "O75": [6.07, 7.89, 5.97], "Ta76": [8.55, 10.13, 11.27], "Ta82": [2.57, 4.14, 7.54], "Ta83": [1.07, 0.26, 10.0], "Ta87": [8.09, 0.21, 7.89], "Ta90": [11.36, 10.51, 7.12], "Ta91": [5.37, 6.29, 6.5], "Ta92": [5.8, 5.54, 9.53], "Ta93": [4.5, 6.0, 1.45], "Ta94": [7.68, 3.41, 7.12], "Ta99": [10.79, 4.87, 6.89], "Ta100": [0.31, 7.36, 8.45], "Ta104": [6.26, 9.81, 5.79], "Ti106": [9.6, 5.78, 9.47]}}]}